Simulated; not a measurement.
{"formula": "FeCoNiAl", "space_group": "F-43m", "property": "relaxed structure and formation energy", "method": {"name": "r²SCAN", "program": "our DFT code", "known_error": "On magnetic metals in our tests, it missed measured formation enthalpies by 0.08 eV per atom and volumes by 2% on average. Its competing phases and elements may have used any of our builds. Put on one zero, their energies agreed within 0.13 meV per atom in nine of ten, but about one magnetic run in fifty ended in another state."}, "notes": ["A learned potential took the relaxation's first steps, and DFT finished it. No distortion of lower symmetry was looked for, except any that an order of spins or orbitals brings, so the crystal may be unstable against one.", "The hull is built from a list of measured and predicted phases of these elements, in the same method. Most of those were relaxed by a learned potential and then loosely by DFT, which in a few left the potential's cell as it was.", "In our tests the cohesive energies of 22 transition metals missed by 0.4 eV per atom on average, and a compound carries its elements' errors in proportion.", "The states at the Fermi level are averaged over about 0.1 eV.", "Our list of phases has no other structure of this formula, so none was compared.", "r²SCAN puts the magnetic metals Cr, Fe and Co too low in energy beside many of their compounds, so one that has been made can seem unstable, most of all where that element is among its competing phases. In our tests, the formation energies of CoSb, Co₂P, Zr₂Co, HfCo₂, FeGe, FeSi and Cr₃Si lay about 0.1 to 0.2 eV per atom above measured ones, but those of Pt's alloys with Cr or Fe (CrPt₃, FePt, FePt₃ and Fe₃Pt) lay about as far below.", "r²SCAN can give a metal moments that are too large, or that the real one lacks, and can choose the wrong order."], "structure": {"cell": {"a": 5.718}, "sites": [["Fe", "4a", 0, 0, 0], ["Co", "4c", 0.25, 0.25, 0.25], ["Ni", "4d", 0.75, 0.75, 0.75], ["Al", "4b", 0.5, 0.5, 0.5]], "relaxed_in": "r²SCAN", "before_relaxation": {"source": "a calculated one from the Open Quantum Materials Database", "space_group": "F-43m", "cell": {"a": 5.701}, "sites": [["Fe", "4a", 0, 0, 0], ["Co", "4c", 0.25, 0.25, 0.25], ["Ni", "4d", 0.75, 0.75, 0.75], ["Al", "4b", 0.5, 0.5, 0.5]]}}, "values": {"formation_energy_eV_per_atom": -0.379, "energy_above_hull_meV_per_atom": 69, "cohesive_energy_eV_per_atom": 4.79, "band_gap_eV": 0.0, "states_at_fermi_level_per_eV_per_atom": 0.46, "unenhanced_sommerfeld_coefficient_mJ_per_K2_per_mol_of_atoms": 1.09, "density_g_per_cm3": 7.12, "volume_Å3_per_atom": 11.69, "magnetic_order": "ferromagnetic", "kind_of_order_is_decided_in_this_method": true, "net_moment_μB_per_formula_unit": 5.34, "dimensions_of_bonding": 3, "is_polar": false, "nearest_neighbours_Å": {"Co–Al": 2.48, "Fe–Co": 2.48, "Fe–Ni": 2.48}, "neighbours": {"Fe": "4 Co at 2.48 Å, 4 Ni at 2.48 Å and 6 Al at 2.86 Å", "Co": "4 Al at 2.48 Å, 4 Fe at 2.48 Å and 6 Ni at 2.86 Å", "Ni": "4 Fe at 2.48 Å, 4 Al at 2.48 Å and 6 Co at 2.86 Å", "Al": "4 Co at 2.48 Å, 4 Ni at 2.48 Å and 6 Fe at 2.86 Å"}, "lowest_mixture_of_other_formulas": [{"formula": "NiAl", "space_group": "Pm-3m", "share_of_atoms": 0.5, "formation_energy_eV_per_atom": -0.676, "structure_is_from": "the Materials Project"}, {"formula": "FeCo", "space_group": "Pm-3m", "share_of_atoms": 0.5, "formation_energy_eV_per_atom": -0.219, "structure_is_from": "the Materials Project"}], "energy_above_that_mixture_meV_per_atom": 69}, "repeats": [{"of": "relaxation and ground state", "report": ["VASP relaxed FeCoNiAl again in r²SCAN, from our DFT code's structure but with its own starting spins, with VASP's own PAW files and energies of the elements. Our DFT code's values are in brackets.", "It has space group F-43m, with a = 5.713 Å (5.718 Å).", "Formation energy: −0.382 eV per atom (−0.379).", "Volume: 11.65 Å³ per atom (11.69).", "Gap: 0.00 eV (0.00).", "Net moment: 5.34 μB per formula unit (5.34).", "Largest site moment: 3.13 μB (3.13).", "Magnetism: ferromagnetic, with a net moment of 5.34 μB per formula unit (μ₀M = 1.335 T). The moments within atomic spheres, whose radii are about 0.4 of each atom's shortest bond and so grow with it, are Fe 3.13, Co 1.72, Ni 0.72, Al −0.03 μB.", "This is the lowest state found from 11 collinear starts. On the structure relaxed from parallel spins, rougher runs with fewer k-points give the states these energies in meV per Fe or Co or Ni atom, by the share of pairs that are opposed: parallel, 0; parallel on Fe and Co with the smaller Co opposed, +52; 1/4 of Co–Fe at 2.47 Å, half of Fe–Fe at 4.04 Å and none of Co–Co at 4.04 Å, +71. With each relaxed and with the full k-points, the best other state of short period (1/4 of Co–Fe at 2.47 Å, half of Fe–Fe at 4.04 Å and half of Co–Co at 4.04 Å) lies 103 meV per Fe or Co or Ni atom higher. An order that turns over less often, as with two layers up and two down, or unevenly, as with one spin in four, lies closer to parallel spins, at +68 meV per Fe or Co or Ni atom with the full k-points, but isn't counted as the best other state. At least one more order whose period is longer than the shortest in its direction lies closer too, and isn't counted either. The list leaves out further states, from +96 up."], "run_times": {"this_calculation": ["The learned potential PET-OMat, finite-difference Hessian to precondition DFT's relaxation, 5 runs: from 7 s (4 atoms) to 9 s (8 atoms) on 4 vCPUs (AMD EPYC), summing to 42 s."]}}], "notes_on_the_results": {"notes": ["The formation energy is relative to ferromagnetic bcc Fe, ferromagnetic fcc Co (lower in r²SCAN than its usual form), ferromagnetic fcc Ni and fcc Al."]}, "run_times": {"relaxation_and_ground_state": ["The learned potential PET-OMat, first guess at the structure, which DFT may not use (4 atoms): 7 s on 4 vCPUs (Intel Xeon).", "Our DFT code, r²SCAN single point, 14 runs: from 6 s (4 atoms, 9×9×9 k-mesh, light settings) to 47 s (16 atoms, 500 k-points, spin-polarised) on 4 vCPUs (AMD EPYC), summing to 4.4 min.", "Our DFT code, r²SCAN single point (16 atoms, 216 k-points, spin-polarised, light settings): 13 s on 16 vCPUs (AMD EPYC).", "Our DFT code, r²SCAN relaxation (4 atoms, 9×9×9 k-mesh, spin-polarised, 4 steps): 11 s on 4 vCPUs (AMD EPYC).", "Our DFT code, r²SCAN relaxation, 4 runs (spin-polarised): from 12 s (8 atoms, 500 k-points, 5 steps) to 33 s (16 atoms, 256 k-points, 5 steps) on 16 vCPUs (AMD EPYC), summing to 75 s.", "Our DFT code, r²SCAN single point with band energies, 2 runs (4 atoms, 17×17×17 k-mesh, spin-polarised): 22 s (bands at 5 k-points) and 28 s (bands at 145 k-points) on 4 vCPUs (AMD EPYC).", "Together these used 46 vCPU-minutes."]}}